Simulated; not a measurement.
{"subject": "Diffusion of one O adatom on Cu(100)", "series": ["Adatoms on Cu(100), in which the adatom changes", "O adatoms on metals' fcc (100) faces, in which the substrate's metal changes"], "substrate": "The cell has Cu₈₀ and one adatom, in 10.07 × 10.07 Å at 90°, and is 22.6 Å high. It was cut from the fcc crystal (a = 3.561 Å in r²SCAN+rVV10), with close-packed rows along x, and its lowest 32 atoms are held. The clean slab was relaxed in each semilocal method, also from one random shake, which found nothing lower by over 0.02 eV. No other reconstruction was tried, whatever the real face does.", "method": {"r²SCAN+rVV10": "Plane-wave PAW in the DFT code, with a cutoff of 570 eV (the middle of a smooth one), 3 × 3 k-points centred on Γ, Gaussian smearing of 0.15 eV extrapolated to zero, and a dipole correction. Sites and saddles were run without spin, unless a test of each found a lower magnetic state. Each site and saddle is converged to 0.03 eV/Å on DFT's own forces, and each saddle's DFT curvature along its path is negative or nearly zero, unless a doubt says otherwise. Forces had an SCF tolerance of 1e-6 eV an atom, which is looser than the default. Each energy had the default, and the program's search for lower electronic states.", "PBEsol": "Converged in the same way at its own lattice constant (+0.1%), with a cutoff of 510 eV. r²SCAN+rVV10's points didn't give its barriers, so it had a search of its own, from those paths.", "RPBE": "Converged in the same way at its own lattice constant (+3.2%), with a cutoff of 510 eV. Its points began at r²SCAN+rVV10's, and it had no search of its own for other sites or paths.", "search": "The learned potential PET-MAD-S v1.6.0, corrected to this case's 12 r²SCAN+rVV10 points, proposed the structures. From 5 unlike places it found 2 sites and traced 7 paths between sites. Exchange with the surface's atoms isn't covered. Every energy here is DFT's, but which sites a saddle joins, and the stability of each point in other directions, rest on that corrected potential.", "left_out": "The energies have no zero-point or thermal part, and no spin–orbit coupling. The cell is neutral, and the surface has no defects but those named."}, "known_errors": ["Against 87 measured barriers on flat faces, mostly of metals, r²SCAN+rVV10's median error is 26% (0.08 eV), more often too high than too low, which misses our mark of 20%. Between cases that share an adatom or a substrate and differ by over 0.1 eV, it has the right order in 169 of 186 pairs, with a mean error of 47% of the mean difference. The measurements have errors too, and those of different laboratories sometimes differ severalfold. On the 67 that all three have, the median errors are 25% in r²SCAN+rVV10, 26% in PBEsol and 19% in RPBE.", "Against 26 measured adsorption energies of metal atoms, nearly all on metals, r²SCAN+rVV10's median error is 26% (0.53 eV; always guessing the measured median gives 15%), and it binds too strongly in 21. That misses our mark of 10%.", "A harder search from other starts, begun on another potential, was made for 24 random cases of this sort. It changed none of 31 barriers by over 0.03 eV, and 2 more had a value in only one of the searches. Rearranged structures are only met by chance, and it met one over 0.1 eV below the usual search's lowest in 1 of those cases. In one its lowest site was 1.6 eV (20%) higher.", "In 15 random cases on flat metals, two more layers with a finer k-mesh and more vacuum changed barriers by a mean of 0.01 eV (2% of their mean size) and at most 0.03 eV, and adsorption energies by a mean of 0.04 eV (1% or less of their mean size) and at most 0.14 eV. In 1 case the larger cell gave no barrier. In one more the two cells' lowest sites were unlike structures, 2.8 eV apart.", "In 11 random cases on flat metals, a wider cell changed barriers by a mean of 0.01 eV (3% of their mean size) and at most 0.07 eV, and adsorption energies by a mean of 0.04 eV (1% of their mean size) and at most 0.11 eV. In one more the two cells' lowest sites were unlike structures, 1.1 eV apart."], "meanings": "An adsorption energy is from the clean slab and the free atom, and is negative where the atom binds. A barrier for hopping is the highest saddle on the lowest route that was found from the adatom's lowest site to a copy of it, less that site's energy. A structure counts as rearranged, and not as a site, if an atom of the slab has left its place, or if the adatom lies over 2 Å below where it would touch the slab from above (by covalent radii).", "energies_eV": {"barrier for hopping, in the easiest direction": {"PBEsol": 0.831}, "adsorption energy": {"r²SCAN+rVV10": -5.137, "PBEsol": -5.5, "RPBE": -4.502}}, "not_found": ["The barrier for hopping in the easiest direction isn't given in r²SCAN+rVV10 and RPBE, as a structure that it uses has a whole endless row of the surface slid along, which only so small a cell allows."], "agreement_between_methods": ["The adsorption energy spans 0.998 eV among these 3 methods, or 20% of their mean size.", "They agree on the sign of each energy that more than one of them gives."], "rates_per_second": {"about": "At 25, 100, 250 and 400 °C, for crossing one copy of that saddle from the site that its barrier counts from, by transition-state theory with no tunnelling or recrossing. Every method takes r²SCAN+rVV10's prefactors, which treat the adatom alone, on a held slab, as a quantum harmonic oscillator. The prefactors haven't been checked against measurements, and an error of 0.1 eV in a barrier changes a rate 49-fold at 25 °C and 5.6-fold at 400 °C.", "hopping, in the easiest direction": {"prefactor": "4.5e12, 4.7e12, 4.9e12, 4.9e12 (from vibrations of 9.8, 10.9 and 10.9 THz at the site, and 15.0 and 15.4 THz across the saddle)", "PBEsol": "4.0e-2, 2.8e1, 4.8e4, 3.0e6"}}, "sites_and_saddles_in_r²SCAN+rVV10": {"lowest site": {"place": "a fourfold hollow", "nearest_neighbours_A": "3 Cu at 1.96, 1 Cu at 1.97", "height_over_the_clean_slab's_outermost_atom_A": 0.84, "most_displaced_atom_of_the_slab": "Cu, by 0.08 Å", "adatom's_Bader_charge_e": -1.08, "adatom's_Hirshfeld_moment_muB": 0.0, "change_in_the_work_function_eV": 0.1, "atoms_around_the_adatom_A": "O 0.00 0.00 0.00; Cu -1.28 -1.28 -0.76; Cu -1.28 1.28 -0.76; Cu 1.28 -1.28 -0.76; Cu 1.28 1.28 -0.76; Cu 0.00 0.00 -2.64; Cu -2.50 0.00 -2.56; Cu 0.00 -2.50 -2.56; Cu 2.50 0.00 -2.56; Cu 0.00 2.50 -2.56; Cu 1.26 -3.79 -0.85; Cu -1.26 -3.79 -0.85; Cu -3.79 -1.26 -0.85; Cu -1.26 3.79 -0.85; Cu 3.79 -1.26 -0.85; Cu 1.26 3.79 -0.85; Cu -3.79 1.26 -0.85; Cu 3.79 1.26 -0.85"}, "saddle of the hop, whose barrier isn't given": {"energy_over_the_lowest_site_eV": 0.927, "place": "a bridge", "nearest_neighbours_A": "2 Cu at 1.80", "height_over_the_clean_slab's_outermost_atom_A": 1.3, "most_displaced_atom_of_the_slab": "Cu, by 0.15 Å", "adatom's_Bader_charge_e": -0.96, "adatom's_Hirshfeld_moment_muB": 0.0, "change_in_the_work_function_eV": 0.37, "adatom's_rough_share_of_the_motion_along_the_path": 0.95, "atoms_around_the_adatom_A": "O 0.00 0.00 0.00; Cu -1.35 0.00 -1.18; Cu 1.35 0.00 -1.18; Cu 1.27 2.54 -1.30; Cu -1.27 2.54 -1.30; Cu -1.27 -2.54 -1.30; Cu 1.27 -2.54 -1.30; Cu 0.00 1.24 -3.02; Cu 0.00 -1.24 -3.02; Cu -3.80 0.00 -1.33; Cu 3.80 0.00 -1.33; Cu -2.50 -1.25 -3.03; Cu -2.50 1.25 -3.03; Cu 2.51 1.25 -3.03; Cu 2.51 -1.25 -3.03"}, "other site 1": {"energy_over_the_lowest_site_eV": 0.883, "nearest_neighbours_A": "3 Cu at 1.87", "height_over_the_clean_slab's_outermost_atom_A": 1.2, "most_displaced_atom_of_the_slab": "Cu, by 1.30 Å, with its neighbours 1 O at 1.87, 1 Cu at 2.45, 1 Cu at 2.47, 1 Cu at 2.54, 1 Cu at 2.59, 1 Cu at 2.64, 1 Cu at 2.66, 1 Cu at 2.84, 1 Cu at 2.86 Å", "adatom's_Bader_charge_e": -1.04, "adatom's_Hirshfeld_moment_muB": 0.0, "change_in_the_work_function_eV": 0.2, "atoms_around_the_adatom_A": "O 0.00 0.00 0.00; Cu -1.51 0.09 -1.10; Cu 1.03 -1.33 -0.81; Cu 1.06 1.32 -0.80; Cu -1.42 -2.48 -1.20; Cu -0.29 -1.16 -2.97; Cu -1.42 2.65 -1.20; Cu -0.29 1.36 -2.96; Cu 3.36 0.08 -1.21; Cu 2.18 -1.16 -2.98; Cu 2.18 1.36 -2.98; Cu 0.97 3.79 -0.94; Cu 0.97 -3.80 -0.94; Cu -2.79 -1.16 -2.87"}}, "in_the_other_searches": {"PBEsol": {"lowest site": {"place": "a fourfold hollow", "nearest_neighbours_A": "4 Cu at 1.97", "size_of_the_adatom's_moment_muB": 0.0}, "saddle of the easiest hop": {"place": "a bridge", "nearest_neighbours_A": "2 Cu at 1.80", "size_of_the_adatom's_moment_muB": 0.0}}}, "clean_surface": {"work_function_eV": {"r²SCAN+rVV10": 4.6, "PBEsol": 4.63, "RPBE": 4.31}, "top_layer's_d_band_centre_from_the_Fermi_level_eV": {"r²SCAN+rVV10": {"Cu": -2.51}}}, "free_atom": {"moment_muB": {"r²SCAN+rVV10": 2.0, "PBEsol": 2.0, "RPBE": 2.0}}, "run_times": ["r²SCAN+rVV10 relaxation of a bulk metal in the DFT code (1 atoms): 8 s on 8 vCPUs (AMD EPYC).", "r²SCAN+rVV10 relaxation of a clean slab (80 atoms): 375 s on 16 vCPUs (AMD EPYC).", "search for sites and paths on the learned potential PET-MAD-S v1.6.0 (81 atoms): 183 s on 8 vCPUs (AMD EPYC).", "r²SCAN+rVV10 single points that steer the search in the DFT code, 3 runs (81 atoms): 88 to 455 s each on 16 vCPUs (Intel Xeon, Intel Xeon Platinum 8375C).", "search for sites and paths on the learned potential PET-MAD-S v1.6.0, corrected to the DFT points so far, 6 runs (81 atoms): 174 to 731 s each on 8 vCPUs (AMD EPYC).", "r²SCAN+rVV10 points that settle a minimum, and its search for lower states, in the DFT code, 2 runs (81 atoms): 539 to 841 s each on 16 vCPUs (AMD EPYC).", "r²SCAN+rVV10 points that settle a saddle, and its search for lower states, in the DFT code, 2 runs (81 atoms): 800 to 1,054 s each on 16 vCPUs (AMD EPYC, Intel Xeon).", "r²SCAN+rVV10 single point of a clean slab, with the search for lower states, in the DFT code (80 atoms): 904 s on 16 vCPUs (AMD EPYC).", "r²SCAN+rVV10 states of a free atom in the DFT code (1 atoms): 51 s on 8 vCPUs (AMD EPYC).", "r²SCAN+rVV10 single points for the adatom's vibrations in the DFT code, 2 runs (81 atoms): 327 to 1,172 s each on 16 vCPUs (Intel Xeon).", "PBEsol relaxation of a bulk metal in the DFT code (1 atoms): 7 s on 8 vCPUs (AMD EPYC).", "PBEsol relaxation of a clean slab, 2 runs (80 atoms): 21 to 191 s each on 16 vCPUs (AMD EPYC).", "PBEsol single point of a clean slab, with the search for lower states, in the DFT code (80 atoms): 256 s on 16 vCPUs (AMD EPYC).", "PBEsol states of a free atom in the DFT code (1 atoms): 16 s on 8 vCPUs (AMD EPYC).", "PBEsol points that settle a minimum, and its search for lower states, in the DFT code (81 atoms): 316 s on 16 vCPUs (AMD EPYC).", "PBEsol points that settle a saddle, and its search for lower states, in the DFT code, 2 runs (81 atoms): 392 to 541 s each on 16 vCPUs (AMD EPYC).", "PBEsol single points that steer the search in the DFT code (81 atoms): 70 s on 16 vCPUs (AMD EPYC 9755).", "RPBE relaxation of a bulk metal in the DFT code (1 atoms): 6 s on 8 vCPUs (AMD EPYC).", "RPBE relaxation of a clean slab, 2 runs (80 atoms): 19 to 221 s each on 16 vCPUs (AMD EPYC).", "RPBE single point of a clean slab, with the search for lower states, in the DFT code (80 atoms): 273 s on 16 vCPUs (AMD EPYC).", "RPBE states of a free atom in the DFT code (1 atoms): 16 s on 8 vCPUs (AMD EPYC).", "RPBE points that settle a minimum, and its search for lower states, in the DFT code (81 atoms): 478 s on 16 vCPUs (Intel Xeon).", "RPBE points that settle a saddle, and its search for lower states, in the DFT code, 2 runs (81 atoms): 555 to 1,423 s each on 16 vCPUs (Intel Xeon, Intel Xeon 6975P-C)."]}